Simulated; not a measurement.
{"formula": "Au2BiTe", "space_group": "R-3m", "property": "orbital make-up of the electronic states", "method": {"name": "r²SCAN+rVV10, with Löwdin's projections of the states", "program": "our DFT code", "known_error": "In our tests on 61 crystals, our DFT code and VASP agreed within 0.05 eV on a centre and 1 point on a share nine times in ten, but another choice of orbitals often changes a share by 10 to 60% of itself, and typically moves a centre by 0.1 eV, or by 0.3 for an early metal's d and 0.7 for a metal's p."}, "notes": ["Our DFT code projects the states on free atoms' orbitals, made orthogonal by Löwdin's method, and our own script averages over energy, so counts and shares are approximate.", "A shell's centre is the mean energy of the middle 80% of its filled states, over all its element's atoms, and its marks are the means around their 10% and 90% points. Its count includes its share of the bonds, so a formally empty shell has one too.", "Energies are from the Fermi level, and states are counted down to −12 eV, or −17 for Bi 6s, Bi 6p, Te 5s and Te 5p. A shell may have gaps between its marks, so its centre is a mean and needn't be a level. Weight in a distant band can pull a mark far out, and the centre too.", "Densities of states are of both spins, and are converged to about 5%, except beside narrow peaks and in dips. Those at the Fermi level are averaged over about 0.1 eV, so beside a steep edge they take in its tail.", "The rest of the states lies in shells that aren't named, such as most elements' outer s, or in no orbital, as between the atoms. Most metals' empty p shells aren't projected on, so their neighbours' counts and shares take in part of that weight.", "These states are calculated without spin–orbit coupling, which would split Au 5d, Bi 6p and Te 5p."], "structure": {"cell": {"a": 4.142, "c": 19.674}, "sites": [["Au", "6c", 0, 0, 0.2477], ["Bi", "3a", 0, 0, 0], ["Te", "3b", 0, 0, 0.5]], "relaxed_in": "r²SCAN+rVV10", "starting_structure": "a calculated one from the Alexandria database"}, "values": {"filled_shells": {"Au 5d": {"electrons_per_atom": 9.6, "centre_eV": -4.57, "lower_mark_eV": -5.7, "upper_mark_eV": -3.2}, "Bi 6s": {"electrons_per_atom": 1.9, "centre_eV": -11.06, "lower_mark_eV": -12.1, "upper_mark_eV": -4.9}, "Bi 6p": {"electrons_per_atom": 3.2, "centre_eV": -3.37, "lower_mark_eV": -6.2, "upper_mark_eV": -0.5}, "Te 5s": {"electrons_per_atom": 1.9, "centre_eV": -11.68, "lower_mark_eV": -12.7, "upper_mark_eV": -5.4}, "Te 5p": {"electrons_per_atom": 4.4, "centre_eV": -3.53, "lower_mark_eV": -6.3, "upper_mark_eV": -0.5}}, "states_at_the_fermi_level_per_eV_per_atom": 0.49, "mean_states_per_eV_per_atom_in_ranges_from_the_fermi_level": {"−1.5 to 0 eV": 0.5, "−0.3 to 0 eV": 0.51, "0 to 0.3 eV": 0.49, "0 to 1.5 eV": 0.39}, "shares_at_the_fermi_level_percent": {"Te 5p": 37, "Bi 6p": 31, "Au 5d": 15, "Bi 6s": 2, "Te 5s": 1, "the rest": 15}, "states_at_the_fermi_level_per_eV_per_atom_of_its_element": {"Au 5d": 0.14, "Bi 6s": 0.031, "Bi 6p": 0.61, "Te 5s": 0.021, "Te 5p": 0.73}}, "ground_state": {"method": "r²SCAN+rVV10", "program": "our DFT code", "energy_above_hull_meV_per_atom": 114, "magnetic_order": "none"}, "notes_on_the_results": {"notes": ["Within 1.5 eV of the Fermi level the density of states, per eV and atom and averaged over about 0.1 eV, is highest (0.53) at −1.30 eV. Within 1.5 eV of the Fermi level it is lowest (0.29) at +1.00 eV."]}, "run_times": {"this_property": ["Our DFT code, r²SCAN+rVV10 single point with density of states (4 atoms, 10×10×10 k-mesh, 19×19×19 k-mesh for the density of states): 14 s on 16 vCPUs (AMD EPYC)."]}}